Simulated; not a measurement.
{"formula": "Ba2Cu2VF12", "space_group": "P-1", "property": "Bader charges", "method": {"name": "r²SCAN+U (U = 3 eV on Cu and 1 eV on V), with Bader's analysis of the density", "program": "our DFT code", "known_error": "In our tests on over 100 crystals, our DFT code's and VASP's mean charges of an element differed by 0.01 e in the median, and by about 0.3 e at most, in perchlorates, where our DFT code's match a calculation with all the electrons."}, "notes": ["Sites are numbered by element in the order of the structure's list, and are given only where an element's atoms differ by 0.05 e or more.", "A Bader charge is not an oxidation state: in a salt it's usually smaller, and in an alloy it also counts how the atoms share the space.", "Our own script averages the atoms' charges, and gives any maximum of the density on a bond between two like atoms of a non-metal or metalloid to those atoms.", "The remaining notes are on the crystal's structure and ground state.", "In our tests on five chlorides and bromides, the gap in r²SCAN with a U was up to 1.5 eV too narrow. We have tested no fluoride, whose gap may be several eV too narrow.", "r²SCAN+U can choose the wrong magnetic order, or give one to a crystal that really has none."], "caution": "The crystal's structure or ground state is in some doubt; see the notes after the results.", "structure": {"cell": {"a": 5.328, "b": 7.045, "c": 7.298, "alpha": 65.52, "beta": 69.27, "gamma": 72.14}, "sites": [["Ba", "2i", 0.2247, 0.2882, 0.2881], ["Cu", "2i", 0.4497, 0.7141, 0.3313], ["V", "1a", 0, 0, 0], ["F", "2i", 0.0325, 0.7409, -0.0044], ["F", "2i", 0.0878, 0.8826, 0.2585], ["F", "2i", 0.2307, 0.4557, 0.5607], ["F", "2i", 0.3254, 0.8474, 0.5323], ["F", "2i", 0.369, 1.0002, 0.8625], ["F", "2i", 0.4639, 0.4122, 0.8679]], "relaxed_in": "r²SCAN+U (U = 3 eV on Cu and 1 eV on V)", "starting_structure": "a calculated one from the Materials Project"}, "values": {"mean_charges_e": {"Ba": 1.77, "Cu": 1.43, "V": 2.45, "F": -0.74}, "charges_of_unlike_sites_e": {"F1": -0.66, "F2": -0.72, "F3": -0.79, "F4": -0.78, "F5": -0.72, "F6": -0.77}, "mean_basin_volumes_Å3": {"Ba": 23.6, "Cu": 8.7, "V": 6.4, "F": 13.2}}, "ground_state": {"method": "r²SCAN+U", "program": "our DFT code", "energy_above_hull_meV_per_atom": 7, "magnetic_order": "antiferromagnetic", "kind_of_order_is_decided_in_this_method": false}, "notes_on_the_results": {"notes": ["The remaining notes are on the crystal's structure and ground state.", "The magnetic order is undecided, since the lowest states are too close to rank with confidence."]}, "run_times": {"this_property": ["Our DFT code, r²SCAN+U single point with Bader charges (34 atoms, 96 k-points, spin-polarised): 3.3 min on 16 vCPUs (AMD EPYC)."]}}